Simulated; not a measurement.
{"formula": "AgPb2IBr4", "space_group": "C2/m", "property": "orbital make-up of the electronic states", "method": {"name": "r²SCAN+rVV10, with Löwdin's projections of the states", "program": "our DFT code", "known_error": "In our tests on 61 crystals, our DFT code and VASP agreed within 0.05 eV on a centre and 1 point on a share nine times in ten, but another choice of orbitals often changes a share by 10 to 60% of itself, and typically moves a centre by 0.1 eV, or by 0.3 for an early metal's d and 0.7 for a metal's p."}, "notes": ["Our DFT code projects the states on free atoms' orbitals, made orthogonal by Löwdin's method, and our own script averages over energy, so counts and shares are approximate.", "A shell's centre is the mean energy of the middle 80% of its filled states, over all its element's atoms, and its marks are the means around their 10% and 90% points. Its count includes its share of the bonds, so a formally empty shell has one too.", "The shares of the highest filled and the lowest empty state are means over any states that are degenerate with them. Those within 0.3 eV can differ, since a flatter band nearby can outweigh that state.", "The rest of the states lies in shells that aren't named, such as most elements' outer s, or in no orbital, as between the atoms. Most metals' empty p shells aren't projected on, so their neighbours' counts and shares take in part of that weight.", "These states are calculated without spin–orbit coupling, which would split Br 4p, I 5p and Pb 6p.", "The remaining notes are on the crystal's structure and ground state.", "r²SCAN+rVV10 puts Cu's and Ag's filled d levels too high, so such a compound's gap is typically 1 to 2 eV too narrow, and can close.", "With spin–orbit coupling a gap in r²SCAN+rVV10 is usually too narrow, so it needn't be nearer the real one than the gap without."], "caution": "The crystal's structure or ground state is in some doubt; see the notes after the results.", "values": {"filled_shells": {"Ag 4d": {"electrons_per_atom": 9.9, "centre_eV": -2.14, "lower_mark_eV": -3.4, "upper_mark_eV": -0.6}, "Pb 6s": {"electrons_per_atom": 2.0, "centre_eV": -7.0, "lower_mark_eV": -8.1, "upper_mark_eV": -1.6}, "Pb 6p": {"electrons_per_atom": 1.4, "centre_eV": null, "lower_mark_eV": null, "upper_mark_eV": -1.3}, "I 5p": {"electrons_per_atom": 5.3, "centre_eV": -1.18, "lower_mark_eV": -3.3, "upper_mark_eV": -0.3}, "Br 4p": {"electrons_per_atom": 5.4, "centre_eV": -2.28, "lower_mark_eV": -3.8, "upper_mark_eV": -0.6}}, "shares_within_0.3_eV_of_the_valence_band_top_percent": {"Br 4p": 46, "I 5p": 27, "Ag 4d": 22, "Pb 6s": 3, "Pb 6p": 1, "the rest": 1}, "shares_within_0.3_eV_of_the_conduction_band_bottom_percent": {"Pb 6p": 68, "Br 4p": 10, "I 5p": 2, "the rest": 19}, "shares_of_the_highest_filled_state_percent": {"I 5p": 58, "Br 4p": 29, "Pb 6s": 8, "Ag 4d": 4, "the rest": 1}, "shares_of_the_lowest_empty_state_percent": {"Pb 6p": 60, "Br 4p": 6, "I 5p": 4, "the rest": 29}}, "structure": {"cell": {"a": 13.337, "b": 4.263, "c": 9.236, "beta": 113.01}, "sites": [["Ag", "2a", 0, 0, 0], ["Pb", "4i", 0.1883, 0, 0.728], ["I", "2d", 0, 0.5, 0.5], ["Br", "4i", 0.1663, 0, 0.309], ["Br", "4i", 0.3745, 0, 0.0575]], "relaxed_in": "r²SCAN+rVV10", "starting_structure": "a calculated one from the Alexandria database"}, "ground_state": {"method": "r²SCAN+rVV10", "program": "our DFT code", "energy_above_hull_meV_per_atom": 29, "magnetic_order": "none"}, "notes_on_the_results": {"notes": ["Part of Pb 6p lies far down, among the s bands, which pull its lower mark down to −13.6 eV, and can pull its centre too, which comes out at −3.90 eV, so neither is given as a value.", "Energies are from the valence-band top, and states are counted down to −12 eV, or −17 for Pb 6s, Pb 6p, I 5p and Br 4p. A shell may have gaps between its marks, so its centre is a mean and needn't be a level. Weight in a distant band can pull a mark far out, and the centre too.", "The remaining notes are on the crystal's structure and ground state.", "The crystal's relaxation moved far from the starting structure."]}, "run_times": {"this_property": ["Our DFT code, r²SCAN+rVV10 single point with density of states (8 atoms, 108 k-points, 1,372-point k-mesh for the density of states): 16 s on 16 vCPUs (AMD EPYC)."]}}